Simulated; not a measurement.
{"formula": "AgP3O8", "space_group": "C2/m", "property": "Seebeck coefficient against doping and temperature", "of": {"carriers": "electrons"}, "method": {"name": "Boltzmann equation at a constant relaxation time, on r²SCAN's bands with spin–orbit coupling", "program": "The DFT code and BoltzTraP2 26.3.1", "known_error": "In our only tests with gaps over 1 eV in r²SCAN, on three oxides and TiCoSb, whose gaps reach 2.2 eV, it fell short of all 14 measured coefficients, typically by a third."}, "notes": ["BoltzTraP2 interpolated the bands from 181 k-points that symmetry leaves distinct, and misses further points near the edges by about 1 meV.", "Each mass is that of one parabolic band with as many electrons and the same conductivity or Seebeck coefficient.", "The values without an axis are for grains of all orientations side by side. In so low a symmetry the axes are the conductivity's principal ones, which are found anew at each doping and temperature.", "While one sign of carrier conducts, the coefficient depends on how the relaxation time changes with energy, and not on its length. The second set of values has scattering in proportion to the density of states, which in doped crystals missed measurements by more, nearly always falling short, and sometimes had the wrong sign.", "The highest power factor is sought among the dopings of 10¹⁷ to 10²¹ per cm³ that give the coefficient the carriers' own sign, and leave the Fermi level within 0.5 eV of the gap.", "Doping only moves the Fermi level in the static crystal's bands, which is crude at 10²¹ per cm³. Phonon drag and polarons are left out, and whether the crystal can be so doped or so heated isn't calculated.", "The remaining notes are on the crystal's structure and ground state.", "r²SCAN puts Cu's and Ag's filled d levels too high, so such a compound's gap is typically 0.8 to 1.5 eV too narrow, and can close."], "caution": "Some of these results are doubtful; see the notes after them.", "values": {"net_doping_per_cm3": [1e+18, 1e+19, 1e+20, 1e+21], "seebeck_coefficient_microvolt_per_K": {"300 K": [-419, -227, -76, null], "600 K": [-509, -313, -136, null], "900 K": [-563, -366, -180, null]}, "seebeck_coefficient_with_scattering_by_density_of_states_microvolt_per_K": {"300 K": [-369, -183, -50, null], "600 K": [-460, -266, -97, null], "900 K": [-512, -316, -134, null]}, "seebeck_coefficient_by_axis_microvolt_per_K": {"best conducting": {"300 K": [-419, -228, -77, null], "600 K": [-510, -314, -137, null], "900 K": [-565, -368, -182, null]}, "second": {"300 K": [-419, -227, -76, null], "600 K": [-509, -313, -136, null], "900 K": [-563, -366, -180, null]}, "third": {"300 K": [-418, -226, -75, null], "600 K": [-508, -312, -134, null], "900 K": [-560, -363, -177, null]}}, "conductivity_over_relaxation_time_1e18_per_ohm_m_s": {"300 K": [0.05, 0.5, 4.8, null], "600 K": [0.049, 0.49, 4.7, null], "900 K": [0.047, 0.47, 4.6, null]}, "conductivity_over_relaxation_time_by_axis_1e18_per_ohm_m_s": {"best conducting": {"300 K": [0.061, 0.61, 5.9, null], "600 K": [0.06, 0.6, 5.8, null], "900 K": [0.058, 0.58, 5.7, null]}, "second": {"300 K": [0.049, 0.49, 4.7, null], "600 K": [0.048, 0.48, 4.6, null], "900 K": [0.046, 0.46, 4.5, null]}, "third": {"300 K": [0.04, 0.4, 3.8, null], "600 K": [0.039, 0.38, 3.7, null], "900 K": [0.037, 0.37, 3.6, null]}}, "fermi_level_above_the_conduction_band_bottom_eV": {"300 K": [-0.06, 0.01, 0.13, null], "600 K": [-0.18, -0.05, 0.12, null], "900 K": [-0.31, -0.13, 0.09, null]}, "conductivity_mass_in_electron_masses": {"300 K": [0.56, 0.56, 0.58, null], "600 K": [0.58, 0.58, 0.6, null], "900 K": [0.6, 0.6, 0.61, null]}, "seebeck_mass_in_electron_masses": {"300 K": [0.56, 0.56, 0.57, null], "600 K": [0.56, 0.57, 0.57, null], "900 K": [0.57, 0.57, 0.58, null]}, "highest_power_factor_over_relaxation_time_1e10_W_per_m_K2_s": {"300 K": 3.2, "600 K": 8.7, "900 K": 16}, "doping_at_that_power_factor_per_cm3": {"300 K": 4e+19, "600 K": 1e+20, "900 K": 2e+20}, "seebeck_coefficient_at_that_power_factor_microvolt_per_K": {"300 K": -129, "600 K": -136, "900 K": -135}, "gap_of_these_bands_eV": 3.47}, "structure": {"cell": {"a": 7.595, "b": 4.857, "c": 7.734, "beta": 86.93}, "sites": [["Ag", "2a", 0, 0, 0], ["P", "2c", 0, 0, 0.5], ["P", "4i", 0.3412, 0, 0.689], ["O", "4i", 0.2129, 0, 0.5398], ["O", "4i", 0.2663, 0, 0.8689], ["O", "8j", 0.0369, 0.2436, 0.3437]], "relaxed_in": "r²SCAN", "starting_structure": "a calculated one from the Open Quantum Materials Database"}, "ground_state": {"method": "r²SCAN", "program": "dft", "energy_above_hull_meV_per_atom": 42, "magnetic_order": "none"}, "notes_on_the_results": {"notes": ["The bands have a gap of 3.47 eV, against a gap of 3.53 eV without spin–orbit coupling.", "Within 0.3 eV of their bottom, the conduction bands have minima at Γ (one valley).", "A null Seebeck coefficient at one doping is where the Fermi level would lie over 0.5 eV beyond the gap, which wasn't calculated."]}, "run_times": {"this_property": ["r²SCAN+SOC single point with band energies, 3 runs (12 atoms, 64 k-points): from 12 s (bands at 48 k-points) to 14 s (bands at 95 k-points) on 16 vCPUs (Intel Xeon), summing to 40 s.", "BoltzTraP2, band interpolation and Boltzmann transport (12 atoms, 6 bands, 181 irreducible k-points): 4 s on 4 vCPUs (AMD EPYC).", "BoltzTraP2, band interpolation and search for valleys (12 atoms, 6 bands, 181 irreducible k-points): 3 s on 4 vCPUs (AMD EPYC).", "Together these used 11 vCPU-minutes."]}}